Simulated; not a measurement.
{"formula": "Ba4Sb2O", "space_group": "I4/mmm", "property": "large polarons", "method": {"name": "r²SCAN+rVV10, by Fröhlich's model and Feynman's solution of it, from the band masses, the Born charges and the vibrations at Γ, with the response to a field in r²SCAN", "program": "dft", "known_error": "In our tests on six simple semiconductors and halides, the electrons' coupling lay within 20% of the value that follows from measurements in five (listed by Devreese, arXiv:cond-mat/0004497) and was half of it in CuCl (whose measured phonon we took from memory), and holes, edges of d or f bands and compounds of Pb, Bi or Po weren't tested."}, "notes": ["The values leave out spin–orbit coupling.", "The remaining notes are on the crystal's structure and ground state.", "Without spin–orbit coupling, a narrow gap in r²SCAN+rVV10 of a compound of Sb, Te, Hg or Tl can be too wide as well as too narrow.", "With spin–orbit coupling a gap in r²SCAN+rVV10 is usually too narrow, so it needn't be nearer the real one than the gap without."], "caution": "Some of these results are doubtful; see the notes after them.", "structure": {"cell": {"a": 5.247, "c": 18.236}, "sites": [["Ba", "4c", 0, 0.5, 0], ["Ba", "4e", 0, 0, 0.1704], ["Sb", "4e", 0, 0, 0.3623], ["O", "2a", 0, 0, 0]], "relaxed_in": "r²SCAN+rVV10", "starting_structure": "a calculated one from the Materials Project"}, "values": {"electron_frohlich_coupling": null, "electron_polaron_binding_meV": null, "electron_polaron_mass_m_e": null, "hole_frohlich_coupling": null, "hole_polaron_binding_meV": null, "hole_polaron_mass_m_e": null, "mean_longitudinal_polar_phonon_meV": null}, "ground_state": {"method": "r²SCAN+rVV10", "program": "dft", "energy_above_hull_meV_per_atom": 0, "magnetic_order": "none"}, "notes_on_the_results": {"notes": ["A vibration at Γ is imaginary, at 81i cm⁻¹, so the crystal would distort. That vibration's kinetic energy is 64% O and 34% Ba. The model can't be solved with that vibration. ε∞, which doesn't depend on the vibrations, is 8.00."]}, "run_times": {"this_property": ["r²SCAN+rVV10 finite-difference Γ-point phonons with their ground state (7 atoms, 100 k-points): 9.3 min on 4 vCPUs (Intel Xeon 6975P-C).", "r²SCAN DFPT permittivity and Born charges with their ground state (7 atoms, 100 k-points, 240-point k-mesh for the field's response in a reduced basis): 22 min on 4 vCPUs (Intel Xeon Platinum 8488C).", "r²SCAN+rVV10 single point with band energies (7 atoms, 100 k-points, bands at 49 k-points): 18 s on 4 vCPUs (AMD EPYC).", "Together these used 2.1 vCPU-hours."]}}